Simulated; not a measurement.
{"formula": "C9H13ClN2O5", "space_group": "P-1", "property": "band gap", "method": {"name": "HSE06, without phonons or spin–orbit coupling, but for the values that name the coupling", "program": "dft", "known_error": "In our tests on crystals of molecules or rare-gas atoms, HSE06's gap was 2 to 4.6 eV narrower than our G₀W₀'s and 3.8 narrower than one measured band gap, though 0.3 above one edge of absorption."}, "notes": ["Coordinates of k are in the reciprocal axes of the conventional cell."], "values": {"band_gap_eV": 4.05, "gap_type": "indirect", "valence_top_at": "zone-boundary point k = (0, 0.5, 0)", "conduction_bottom_at": "zone-boundary point k = (0.5, −0.5, 0)", "least_direct_gap_eV": 4.12, "least_direct_gap_at": "zone-boundary point k = (0.5, −0.5, 0.5)", "band_gap_with_spin_orbit_eV": 4.05}, "structure": {"cell": {"a": 4.818, "b": 8.852, "c": 13.022, "alpha": 91.6, "beta": 89.18, "gamma": 102.29}, "sites": [["C", "2i", -0.0071, 0.4714, 0.1752], ["C", "2i", 0.1259, 0.6384, 0.8975], ["C", "2i", 0.1181, 0.1816, 0.169], ["C", "2i", 0.1495, 0.7369, 0.535], ["C", "2i", 0.1823, 0.4353, 0.2456], ["C", "2i", 0.2083, 0.9286, 0.3912], ["C", "2i", 0.247, 0.2891, 0.2416], ["C", "2i", 0.2787, 0.7803, 0.4294], ["C", "2i", 0.3275, 0.5531, 0.3234], ["H", "2i", 0.0207, 0.0855, 0.6189], ["H", "2i", -0.034, 0.636, 0.3373], ["H", "2i", 0.0574, 0.4155, 0.8263], ["H", "2i", 0.0826, 0.2882, 0.4695], ["H", "2i", 0.1474, 0.8596, 0.9528], ["H", "2i", 0.1518, 0.0649, 0.1603], ["H", "2i", 0.2154, 0.6346, 0.5625], ["H", "2i", 0.2149, 0.8324, 0.5904], ["H", "2i", 0.2705, 0.6184, 0.9561], ["H", "2i", 0.2784, 1.0234, 0.4466], ["H", "2i", 0.3117, 0.9578, 0.3172], ["H", "2i", 0.3964, 0.2604, 0.2952], ["H", "2i", 0.5089, 0.792, 0.4318], ["O", "2i", 0.2779, 0.0848, 0.963], ["O", "2i", 0.2721, 0.8274, 0.1145], ["O", "2i", 0.3104, 0.1421, 0.7859], ["O", "2i", 0.417, 0.3441, 0.9124], ["O", "2i", 0.4303, 0.4498, 0.6478], ["N", "2i", 0.0617, 0.7785, 0.8978], ["N", "2i", 0.1762, 0.6555, 0.3552], ["Cl", "2i", 0.4325, 0.1858, 0.8856]], "relaxed_in": "r²SCAN+rVV10", "starting_structure": "a measured one from the Crystallography Open Database"}, "ground_state": {"method": "r²SCAN+rVV10", "program": "dft", "energy_above_hull_meV_per_atom": 461, "band_gap_eV": 3.04, "magnetic_order": "none"}, "notes_on_the_results": {"notes": ["Spin–orbit coupling doesn't change the gap in r²SCAN on this structure, and so is taken not to change HSE06's.", "The remaining notes are on the crystal's structure and ground state.", "Its volume ends 9% smaller than in the measured structure from which it began. The calculation leaves out thermal and zero-point expansion."]}, "run_times": {"this_property": ["HSE06 single point with band energies (60 atoms, 12 k-points, bands at 4 k-points): 31 s on 16 vCPUs (Intel Xeon).", "r²SCAN single point, 2 runs (60 atoms): 5 s (20 k-points) and 37 s (84 k-points) on 16 vCPUs.", "r²SCAN single point with band energies, 2 runs (60 atoms, 20 k-points): 12 s (bands at 51 k-points) and 30 s (bands at 82 k-points) on 16 vCPUs.", "r²SCAN+SOC single point with band energies (60 atoms, 20 k-points, with a search for the band edges over many further k-points): 34 s on 16 vCPUs (Intel Xeon).", "Together these used 40 vCPU-minutes.", "Of these, the runs added for a study of the band edges with spin–orbit coupling (methods run: r²SCAN, r²SCAN+SOC) used 31 vCPU-minutes.", "A calculation may also rest on runs that weren't added for it."]}}